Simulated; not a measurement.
{"step": "CH3CH2OH* → CH3CH2O* + H*", "covered_by": "Me-amd*, 4 in the cell, or 2.5 a nm²", "abbreviations": {"Me-amd": "N,N'-dimethylacetamidinate, C4H9N2"}, "face": "Ir(111)", "about": "Part of a network of reactions for the thermal atomic layer deposition of Ir on itself. The slab was cut from the crystal at rev-vdW-DF2's lattice (a = 3.859 Å), and is 11.1 Å thick, with its lowest 67% of atoms held. In rev-vdW-DF2's tests of this slab with Cl, CO and an adatom, a finer k-mesh than the energies' moved an energy of adsorption by up to 0.02 eV (1.0%), a wider cell (where the site was the same) by 0.05 eV (2.3%), and more held layers by 0.06 eV (2.9%), where the percentages are of those energies' mean size.", "method": "Plane-wave PAW DFT in our DFT code. rev-vdW-DF2 made the structures and vibrations, from starts that learned potentials proposed, and r²SCAN+rVV10, optB88-vdW and RPBE are single points on those structures. optB88-vdW is close kin to rev-vdW-DF2, so their agreement shows little. RPBE has no dispersion, so it binds large fragments too weakly, to the slab and to each other. A star marks what is adsorbed. Energies are electronic, with no zero-point energy unless they say so. PET-MAD ran with D3 dispersion. The slab is Ir150, with its lowest 100 atoms held, in a cell of 1.61 nm² by 30 Å, with a dipole correction. Its k-mesh is 2×2 shifted for structures and 3×3 shifted for energies, which are extrapolated from a Gaussian smearing of 0.2 eV. Each energy had a search for lower electronic states. rev-vdW-DF2's also tested for a magnet, and the other methods have spin only where it found one. In a bond or a structure the slab's atoms are marked (s) and the layer's (l), and z is from the slab's highest atom under the layer alone. Atoms count as bonded within 1.22 times the sum of their covalent radii plus 0.1 Å, and hollows of different stacking aren't told apart. Wavenumbers are with the slab held still, so by the reduced mass the stretch of a bond to one of its atoms is too low, by up to about half where that atom is much the lighter. The layer is held still too, so the stretch of a heavy atom's bond to one of its light atoms can be several times too low. The layer's copies are spectators, and whatever the equation names is added to them. Every structure has that same count, which stay whole on the slab but are arranged anew, and its energy is taken against the layer alone, as its own search arranged it, which needn't be the lowest way. What is added can squeeze the spectators into the rest of a small cell, which can cost more than on a wide face at this coverage. Only a metal atom that is added, bare or in a complex, may bond to spectators, and not if one of its ligands is their like. Any other bond to one counts as another species, and so as another step. Whether such a layer would form, or last at a process's temperature, isn't tested here. Each reactant and product is at its lowest found, in a cell of its own with the whole layer.", "the_layer_alone_in_rev-vdW-DF2": {"copies_by_their_bonds": {"N to 1 Ir (×2)": 4}}, "search": "The learned potential PET-MAD began 18 scans and 40 guesses with the bonds half made, tried tops in 64 further arrangements of the spectators, and refined the lowest. DFT tried 3 of its lowest paths, and a lower one may exist. Moves between sites, of the spectators too, are taken to be faster than the step.", "known_errors": ["Against 15 barriers of small molecules on Ru, Rh, Ir and NiAl, derived from measurements (three are those of functionals that match molecular beams, one of them RPBE), the mean absolute error was 0.41 eV (46% of the mean size) in rev-vdW-DF2, 0.50 (55%) in r²SCAN+rVV10, 0.35 (39%) in optB88-vdW and 0.16 (18%) in RPBE. On average rev-vdW-DF2 put the 7 from the gas 0.56 eV (77%) too low, the 5 splittings on the surface 0.29 eV (31%) too low and the 3 recombinations 0.28 eV (22%) too high. In rev-vdW-DF2, 29 differences between them of over 0.2 eV (0.87 on average) were 58% off, and 86% had the right sign. So rev-vdW-DF2 missed our pass mark (0.2 eV and 25%, with differences under 50% off and 85% right in sign). RPBE met it. Trends between faces are barely tested. No measured case had a halogen, a precursor or a large ligand, or was on Mo or a silicide.", "That check is of clean faces. Among spectators only two values were checked, water's binding among O on Ru and CO's barrier to burning among O on Rh (with 0.44 of a layer, against the measured 0.5), and the mean absolute error was 0.18 eV (20% of the mean size) in rev-vdW-DF2, 0.33 (37%) in r²SCAN+rVV10, 0.18 (21%) in optB88-vdW and 0.27 (30%) in RPBE. These are too few for a pass.", "A lower arrangement may exist. A fragment that is no step's reactant has seldom had such a start.", "Of 161 random states and tops on covered faces, a search twice as long from another seed found one lower by over 0.1 eV for 29 (18%), by 1.12 eV at most, and only a higher one for 25. It found one for 1 of the 2 that had none.", "In 14 random cases with no spin in the narrower cells, VASP's r²SCAN+rVV10 gave the saddles' heights over their two ends within 0.008 eV of this program's on average (1.0% of their mean size), and 0.04 eV at worst."], "outcome": "The top is a saddle that was converged on DFT's forces, with a negative curvature along its mode. DFT relaxations from its two sides gave the structures before and after it. Those could stop at 0.05 eV/Å, so either may be a shelf and no true minimum.", "top_above_the_reactants_eV": {"covered": {"rev-vdW-DF2": 0.66, "r²SCAN+rVV10": 0.64, "optB88-vdW": 0.74, "RPBE": 0.88, "range": "0.24 eV, 33% of their mean size (0.10 eV without RPBE)"}, "clean": {"rev-vdW-DF2": 0.71, "r²SCAN+rVV10": 0.77, "optB88-vdW": 0.75, "RPBE": 0.74}}, "top_above_the_free_molecule_eV": {"covered": {"rev-vdW-DF2": -0.13, "r²SCAN+rVV10": -0.25, "optB88-vdW": -0.21, "RPBE": 0.97, "range": "1.22 eV, 313% of their mean size (0.12 eV without RPBE)", "signs": "differ, but only by RPBE's"}, "clean": {"rev-vdW-DF2": -0.08, "r²SCAN+rVV10": -0.23, "optB88-vdW": -0.08, "RPBE": 0.78}}, "top_above_the_products_eV": {"covered": {"rev-vdW-DF2": 0.51, "r²SCAN+rVV10": 0.6, "optB88-vdW": 0.55, "RPBE": 0.38, "range": "0.22 eV, 43% of their mean size (0.09 eV without RPBE)"}, "clean": {"rev-vdW-DF2": 0.61, "r²SCAN+rVV10": 0.75, "optB88-vdW": 0.64, "RPBE": 0.44}}, "reaction_energy_eV": {"covered": {"rev-vdW-DF2": 0.15, "r²SCAN+rVV10": 0.04, "optB88-vdW": 0.18, "RPBE": 0.51, "range": "0.47 eV, 214% of their mean size (0.14 eV without RPBE)", "signs": "agree"}, "clean": {"rev-vdW-DF2": 0.1, "r²SCAN+rVV10": 0.02, "optB88-vdW": 0.11, "RPBE": 0.3}}, "rise_of_the_top_from_the_clean_face_eV": {"rev-vdW-DF2": -0.05, "r²SCAN+rVV10": -0.03, "optB88-vdW": -0.13, "RPBE": 0.2, "range": "0.33 eV, 322% of their mean size (0.10 eV without RPBE)", "signs": "differ, but only by RPBE's"}, "rates": {"about": "By transition-state theory, at kT/h over the highest in free energy of the top and the two sides, with no tunnelling, diffusion or count of equivalent paths. Where two fragments meet, a constant is per site, and is to be multiplied by both coverages. The adsorbate's atoms vibrate harmonically on a rigid slab, with imaginary modes and those under 50 cm⁻¹ raised to that, which understates the entropy of what is loosely bound. They leave out the layer's own vibrations and the entropy of its arrangements.", "°C": [200, 300, 400], "forward": {"rev-vdW-DF2_zero_point_change_to_the_top_eV": -0.19, "rev-vdW-DF2_prefactor_over_the_top_at_300_°C_per_s": "9.5e+11", "log10_rate_constant_per_s": {"rev-vdW-DF2": [6.9, 7.8, 8.5], "r²SCAN+rVV10": [7.2, 8.0, 8.6], "optB88-vdW": [6.1, 7.2, 7.9], "RPBE": [4.5, 5.9, 6.8], "range": [2.7, 2.1, 1.8], "range_without_RPBE": [1.1, 0.8, 0.7]}}, "backward": {"rev-vdW-DF2_zero_point_change_to_the_top_eV": -0.04, "rev-vdW-DF2_prefactor_over_the_top_at_300_°C_per_s": "6.1e+12", "log10_rate_constant_per_s": {"rev-vdW-DF2": [7.8, 8.7, 9.3], "r²SCAN+rVV10": [6.8, 7.9, 8.6], "optB88-vdW": [7.3, 8.3, 9.0], "RPBE": [9.2, 9.8, 10.3], "range": [2.4, 1.9, 1.7], "range_without_RPBE": [1.0, 0.8, 0.7]}}, "from_the_gas": {"about": "Of an ideal gas that is trapped at every collision, and then either leaves or takes this step, on 15 sites a nm². It assumes a free way to where the path begins, which may be a ready hole in the layer, so the real chance may be orders of magnitude lower.", "collisions_per_site_and_s_at_10_Pa": [12000.0, 11000.0, 10000.0], "log10_chance_per_collision_if_the_way_in_is_free": {"rev-vdW-DF2": [-1.6, -2.0, -2.3], "r²SCAN+rVV10": [-0.5, -1.0, -1.4], "optB88-vdW": [-0.8, -1.3, -1.7], "RPBE": [-13.4, -11.7, -10.5], "range": [12.9, 10.7, 9.1], "range_without_RPBE": [1.1, 1.0, 0.9]}}}, "in_rev-vdW-DF2": {"apart": {"CH3CH2OH*": "no bond to the slab", "CH3CH2O*": "O to 1 Ir", "H*": "H to 1 Ir"}, "along_the_path": {"before": {"eV_against_the_top_on_the_structures_mesh": -0.63, "parting_O8–H9_Å": 0.99, "bonded": "no bond to the slab"}, "top": {"eV_against_the_top_on_the_structures_mesh": 0.0, "parting_O8–H9_Å": 1.39, "bonded": "O to 1 Ir; H to 1 Ir"}, "after": {"eV_against_the_top_on_the_structures_mesh": -0.51, "parting_O8–H9_Å": 2.71, "bonded": "O to 1 Ir; H to 1 Ir"}}, "at_the_top": {"bonds_to_the_slab_Å": {"O8–Ir(s)": [2.19], "H9–Ir(s)": [1.76]}, "own_bonds_Å": {"C1–H2": 1.1, "C1–H3": 1.1, "C1–H4": 1.1, "C1–C5": 1.52, "C5–H6": 1.13, "C5–H7": 1.11, "C5–O8": 1.41}, "bader_charge_e": -0.24, "bader_charges_e": {"C1": 0.02, "H2": -0.01, "H3": -0.02, "H4": -0.0, "C5": 0.51, "H6": 0.01, "H7": -0.01, "O8": -0.96, "H9": 0.22}, "work_function_eV": {"the_layer_alone": 3.1, "with_it": 3.08}, "wavenumbers_cm-1": "964i 73 91 151 201 222 229 318 496 776 839 879 1004 1065 1094 1124 1233 1310 1336 1393 1420 1441 2622 2900 2928 2995 3000", "to_the_nearest_spectators_Å": ["H9–H(l) 2.26", "H3–H(l) 2.41", "O8–C(l) 2.92"], "structure_Å": "C1 0.00 0.00 4.06; H2 -0.91 -0.04 4.68; H3 0.79 0.50 4.64; H4 0.32 -1.03 3.85; C5 -0.26 0.74 2.76; H6 0.68 0.72 2.13; H7 -0.48 1.82 2.92; O8 -1.32 0.14 2.06; H9 -0.77 -0.96 1.41; Ir(s) -1.57 0.63 -0.06; Ir(s) -0.21 -1.72 -0.08; H(l) -2.33 -2.36 2.24; H(l) 2.89 1.69 4.81; C(l) -3.62 1.83 2.69"}}, "notes": ["CH3CH2OH* is bound differently on the clean face (O to 1 Ir), so the two faces' values are of unlike states.", "Some of the clean face's values are from a cell of another width."], "doubts": ["The barrier to getting through the layer from the gas has no estimate here, and may be what limits this step."], "run_times": ["a search for a fragment's layers with the learned potential PET-MAD (270 atoms): 10,262 s on 16 vCPUs (AMD EPYC).", "anneals by molecular dynamics, and relaxations with a learned potential, and not DFT (210 atoms): 48 s on one shared H100.", "relaxations with a learned potential, and not DFT (210 atoms): 1 s on one shared H100.", "rev-vdW-DF2 relaxation of a slab in our DFT code, 4 runs (210 atoms): 426 to 557 s each on 16 vCPUs (AMD EPYC).", "rev-vdW-DF2 single point on a slab in our DFT code, with a search for lower electronic states, 2 runs (210 to 219 atoms): 841 to 1,086 s each on 32 vCPUs (AMD EPYC, Intel Xeon).", "a search for a fragment's poses with the learned potential PET-MAD (159 atoms): 1,469 s on 16 vCPUs (Intel Xeon).", "a search for a step's saddles with the learned potential PET-MAD, 2 runs (159 to 219 atoms): 1,182 to 3,263 s each on 16 vCPUs (AMD EPYC, Intel Xeon).", "a search for a fragment's poses among spectators with the learned potential PET-MAD (219 atoms): 1,528 s on 16 vCPUs (AMD EPYC).", "rev-vdW-DF2 search for a saddle and its ends in our DFT code, with the learned potential PET-MAD choosing the steps (219 atoms): 3,755 s on 16 vCPUs (AMD EPYC).", "r²SCAN+rVV10 single point on a slab in our DFT code, with a search for lower electronic states, 2 runs (210 to 219 atoms): 399 to 612 s each on 32 vCPUs (AMD EPYC, Intel Xeon).", "optB88-vdW single point on a slab in our DFT code, with a search for lower electronic states, 2 runs (210 to 219 atoms): 194 to 220 s each on 32 vCPUs (Intel Xeon).", "RPBE single point on a slab in our DFT code, with a search for lower electronic states, 2 runs (210 to 219 atoms): 100 to 217 s each on 32 vCPUs (AMD EPYC, Intel Xeon).", "rev-vdW-DF2 single point on a slab in our DFT code, with a search for lower electronic states (210 atoms): 254 s on 16 vCPUs (Intel Xeon).", "rev-vdW-DF2 force constants of an adsorbate by finite differences in our DFT code, 2 runs (219 atoms): 1,730 to 1,957 s each on 16 vCPUs (AMD EPYC, Intel Xeon)."]}